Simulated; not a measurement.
{"formula": "Ag2CuTeSe4", "space_group": "I-4", "property": "relaxed structure and formation energy", "method": {"name": "r²SCAN+rVV10", "program": "dft"}, "notes": ["A learned potential took the relaxation's first steps, and DFT finished it. No distortion of lower symmetry was looked for, except any that an order of spins or orbitals brings, so the crystal may be unstable against one.", "The values with spin–orbit coupling rest on a further run, with no atom moved. All the others leave it out.", "The hull is built from a list of measured and predicted phases of these elements, in the same method. Most of those were relaxed by a learned potential and then loosely by DFT, which in a few left the potential's cell as it was.", "In our tests the cohesive energies of 22 transition metals missed by 0.4 eV per atom on average, and a compound carries its elements' errors in proportion.", "The states at the Fermi level are averaged over about 0.1 eV.", "A label such as Ag1 counts that element's sites, in the structure's order.", "The formation energy is relative to fcc Ag, fcc Cu, trigonal Te and trigonal Se.", "Our list of phases has no other structure of this formula, so none was compared."], "caution": "Some of these results are doubtful; see the notes after them.", "structure": {"cell": {"a": 6.025, "c": 11.402}, "sites": [["Ag", "2a", 0, 0, 0], ["Ag", "2c", 0, 0.5, 0.25], ["Cu", "2b", 0, 0, 0.5], ["Te", "2d", 0, 0.5, 0.75], ["Se", "8g", 0.2298, 0.2372, 0.3873]], "relaxed_in": "r²SCAN+rVV10", "before_relaxation": {"source": "a calculated one from the Alexandria database", "space_group": "I-4", "cell": {"a": 6.092, "c": 11.714}, "sites": [["Ag", "2a", 0, 0, 0], ["Ag", "2c", 0, 0.5, 0.25], ["Cu", "2b", 0, 0, 0.5], ["Te", "2d", 0, 0.5, 0.75], ["Se", "8g", 0.2308, 0.2365, 0.3871]]}}, "values": {"formation_energy_eV_per_atom": 0.003, "energy_above_hull_meV_per_atom": 112, "cohesive_energy_eV_per_atom": 2.97, "band_gap_eV": 0.0, "states_at_fermi_level_per_eV_per_atom": 0.55, "unenhanced_sommerfeld_coefficient_mJ_per_K2_per_mol_of_atoms": 1.3, "density_g_per_cm3": 5.8, "volume_Å3_per_atom": 25.87, "magnetic_order": "none", "list_of_orders": [{"order": "parallel spins", "energy_meV_per_magnetic_atom": -9.3}, {"order": "no moments", "energy_meV_per_magnetic_atom": 0}], "formation_energy_with_spin_orbit_eV_per_atom": 0.006, "band_gap_with_spin_orbit_eV": 0.0, "states_at_fermi_level_with_spin_orbit_per_eV_per_atom": 0.54, "dimensions_of_bonding": 3, "is_polar": false, "nearest_neighbours_Å": {"Cu–Se": 2.37, "Ag–Se": 2.61, "Te–Se": 2.67}, "neighbours": {"Ag1": "4 Se at 2.61 Å [AgSe₄ tetrahedron, angles 104 to 121°]", "Ag2": "4 Se at 2.62 Å [AgSe₄ tetrahedron]", "Cu": "4 Se at 2.37 Å [CuSe₄ tetrahedron, angles 107 to 114°]", "Te": "4 Se at 2.67 Å [TeSe₄ tetrahedron]", "Se": "1 Cu at 2.37 Å, 2 Ag at 2.61 and 2.62 Å and 1 Te at 2.67 Å"}, "lowest_mixture_of_other_formulas": [{"formula": "CuSe2", "space_group": "Pnnm", "share_of_atoms": 0.375, "formation_energy_eV_per_atom": -0.147, "structure_is_from": "the Materials Project"}, {"formula": "Ag2Se", "space_group": "P2_12_12_1", "share_of_atoms": 0.312, "formation_energy_eV_per_atom": -0.125, "structure_is_from": "the Materials Project"}, {"formula": "Te2Se", "space_group": "C2", "share_of_atoms": 0.188, "formation_energy_eV_per_atom": -0.019, "structure_is_from": "our own calculations"}, {"formula": "AgSe2", "space_group": "Pa-3", "share_of_atoms": 0.125, "formation_energy_eV_per_atom": -0.088, "structure_is_by_analogy": true}], "energy_above_that_mixture_meV_per_atom": 112}, "notes_on_the_results": {"notes": ["Through its 4 Se, each Ag shares corners with 4 Ag (Ag–Se–Ag 105°), 4 Cu and 4 Te. Through its 4 Se, Cu shares corners with 8 Ag and 4 Te. Through its 4 Se, Te shares corners with 8 Ag and 4 Cu.", "This is the lowest state found from two collinear starts. The list's distances and energies, per Cu, are from rougher runs with fewer k-points, on the structure relaxed from parallel spins. With the two compared states relaxed and with the full k-points, none of them keeps its moments."], "on_the_method": {"known_error": "On compounds with a large volume per atom in our tests, it missed measured formation enthalpies by 0.06 eV per atom and volumes by 1.7% on average. Its competing phases and elements may have used any of our builds. Put on one zero, their energies agreed within 0.13 meV per atom in nine of ten, but about one magnetic run in fifty ended in another state."}}, "run_times": {"relaxation_and_ground_state": ["The learned potential PET-MAD, first guess at the structure, which DFT may not use (8 atoms): 16 s on 4 vCPUs (AMD EPYC).", "r²SCAN+rVV10 single point, 4 runs (8 atoms): from 16 s (144 k-points, light settings) to 24 s (144 k-points, spin-polarised, light settings) on 4 vCPUs (AMD EPYC), summing to 76 s.", "r²SCAN+rVV10 single point, 3 runs (8 atoms, 432 k-points): from 13 s to 23 s (spin-polarised) on 16 vCPUs (AMD EPYC), summing to 57 s.", "r²SCAN+rVV10 relaxation (8 atoms, 200 k-points, 5 steps): 15 s on 16 vCPUs (AMD EPYC).", "r²SCAN+rVV10 single point with band energies (8 atoms, 245 k-points, bands at 162 k-points): 19 s on 16 vCPUs (AMD EPYC).", "r²SCAN+rVV10 single point with density of states (8 atoms, 5×5×5 k-mesh, 10×10×10 k-mesh for the density of states): 12 s on 16 vCPUs (AMD EPYC).", "r²SCAN+rVV10+SOC single point with density of states (8 atoms, 5×5×5 k-mesh, 10×10×10 k-mesh for the density of states): 43 s on 16 vCPUs (AMD EPYC).", "Together these used 45 vCPU-minutes."]}}